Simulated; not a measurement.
{"formula": "CrRh4Pt", "space_group": "Pmmm", "property": "relaxed structure and formation energy", "method": {"name": "r²SCAN", "program": "dft", "known_error": "On magnetic metals in our tests, it missed measured formation enthalpies by 0.08 eV per atom and volumes by 2% on average. Its competing phases and elements may have used any of our builds. Put on one zero, their energies agreed within 0.13 meV per atom in nine of ten, but about one magnetic run in fifty ended in another state."}, "notes": ["A learned potential took the relaxation's first steps, and DFT finished it. No distortion of lower symmetry was looked for, except any that an order of spins or orbitals brings, so the crystal may be unstable against one.", "The values with spin–orbit coupling rest on a further run, with no atom moved and the spins started along c. All the others leave it out.", "The hull is built from a list of measured and predicted phases of these elements, in the same method. Most of those were relaxed by a learned potential and then loosely by DFT, which in a few left the potential's cell as it was.", "In our tests the cohesive energies of 22 transition metals missed by 0.4 eV per atom on average, and a compound carries its elements' errors in proportion.", "The states at the Fermi level are averaged over about 0.1 eV.", "A label such as Rh1 counts that element's sites, in the structure's order.", "The formation energy is relative to antiferromagnetic bcc Cr, fcc Rh and fcc Pt.", "Our list of phases has no other structure of this formula, so none was compared.", "r²SCAN puts the magnetic metals Cr, Fe and Co too low in energy beside many of their compounds, so one that has been made can seem unstable, most of all where that element is among its competing phases. In our tests, the formation energies of CoSb, Co₂P, Zr₂Co, HfCo₂, FeGe, FeSi and Cr₃Si lay about 0.1 to 0.2 eV per atom above measured ones, but those of Pt's alloys with Cr or Fe (CrPt₃, FePt, FePt₃ and Fe₃Pt) lay about as far below.", "r²SCAN can give a metal moments that are too large, or that the real one lacks, and can choose the wrong order."], "structure": {"cell": {"a": 2.703, "b": 3.806, "c": 8.097}, "sites": [["Cr", "1a", 0, 0, 0], ["Rh", "2q", 0, 0, 0.3246], ["Rh", "2t", 0.5, 0.5, 0.1609], ["Pt", "1h", 0.5, 0.5, 0.5]], "relaxed_in": "r²SCAN", "before_relaxation": {"source": "a calculated one from the Alexandria database", "space_group": "Pmmm", "cell": {"a": 2.703, "b": 3.805, "c": 8.175}, "sites": [["Cr", "1a", 0, 0, 0], ["Rh", "2q", 0, 0, 0.3234], ["Rh", "2t", 0.5, 0.5, 0.1562], ["Pt", "1h", 0.5, 0.5, 0.5]]}}, "values": {"formation_energy_eV_per_atom": -0.087, "energy_above_hull_meV_per_atom": 72, "cohesive_energy_eV_per_atom": 5.24, "band_gap_eV": 0.0, "states_at_fermi_level_per_eV_per_atom": 1.16, "unenhanced_sommerfeld_coefficient_mJ_per_K2_per_mol_of_atoms": 2.75, "density_g_per_cm3": 13.13, "volume_Å3_per_atom": 13.88, "magnetic_order": "antiferromagnetic", "kind_of_order_is_decided_in_this_method": true, "net_moment_μB_per_formula_unit": 0.0, "formation_energy_with_spin_orbit_eV_per_atom": -0.088, "band_gap_with_spin_orbit_eV": 0.0, "states_at_fermi_level_with_spin_orbit_per_eV_per_atom": 1.15, "dimensions_of_bonding": 3, "is_polar": false, "nearest_neighbours_Å": {"Rh–Rh": 2.61, "Cr–Rh": 2.63, "Pt–Pt": 2.7}, "neighbours": {"Cr": "10 Rh (2 at 2.63 and 8 at 2.67 Å) and 2 Cr at 2.70 Å [cuboctahedron]", "Rh1": "1 Cr at 2.63 Å, 7 Rh (4 at 2.68, 2 at 2.70 and 1 at 2.84 Å) and 4 Pt at 2.73 Å [cuboctahedron]", "Rh2": "7 Rh (1 at 2.61, 4 at 2.68 and 2 at 2.70 Å), 4 Cr at 2.67 Å and 1 Pt at 2.75 Å [cuboctahedron]", "Pt": "2 Pt at 2.70 Å and 10 Rh (8 at 2.73 and 2 at 2.75 Å) [cuboctahedron]"}, "lowest_mixture_of_other_formulas": [{"formula": "Rh", "share_of_atoms": 0.667}, {"formula": "CrPt", "space_group": "P4/mmm", "share_of_atoms": 0.333, "formation_energy_eV_per_atom": -0.477, "structure_is_from": "the Materials Project"}], "energy_above_that_mixture_meV_per_atom": 72}, "run_times": {"relaxation_and_ground_state": ["The learned potential PET-OMat, first guess at the structure, which DFT may not use (6 atoms): 10 s on 4 vCPUs (AMD EPYC).", "r²SCAN single point, 2 runs (6 atoms, spin-polarised): 21 s (528 k-points, light settings) and 22 s (96 k-points) on 4 vCPUs.", "r²SCAN relaxation, 3 runs (spin-polarised, 5 steps): from 16 s (6 atoms, 420 k-points) to 26 s (12 atoms, 240 k-points) on 16 vCPUs (Intel Xeon), summing to 59 s.", "r²SCAN single point, 9 runs: from 5 s (6 atoms, 528 k-points, light settings) to 59 s (6 atoms, 1,050 k-points, spin-polarised) on 4 vCPUs, summing to 2.4 min.", "r²SCAN single point, 11 runs (spin-polarised): from 8 s (12 atoms, 288 k-points, light settings) to 43 s (12 atoms, 486 k-points) on 16 vCPUs, summing to 3.9 min.", "r²SCAN single point with band energies (12 atoms, 486 k-points, bands at 220 k-points, spin-polarised): 28 s on 16 vCPUs (AMD EPYC).", "r²SCAN single point with density of states (12 atoms, 140 k-points, 1,120-point k-mesh for the density of states, spin-polarised): 27 s on 16 vCPUs (Intel Xeon).", "r²SCAN+SOC single point with density of states (12 atoms, 140 k-points, 1,120-point k-mesh for the density of states): 45 s on 16 vCPUs (AMD EPYC).", "Together these used 2.0 vCPU-hours."]}}